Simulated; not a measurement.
{"formula": "Mg2TiTa2O8", "space_group": "C2/c", "property": "altermagnetism and spin splitting", "method": {"name": "r²SCAN+U (U = 1.4 eV on Ti)", "program": "dft", "known_error": "Its classing of a given order agreed with a second analysis for all 137 antiferromagnets in our tests, so it is as sure as the calculated order and structure."}, "notes": ["The values leave out spin–orbit coupling.", "The remaining notes are on the crystal's structure and ground state.", "In our tests on oxides, the gap in r²SCAN with a U missed measured ones by 0.5 eV on average, and was about as often too wide as too narrow.", "r²SCAN+U can choose the wrong magnetic order, or give one to a crystal that really has none."], "values": {"is_altermagnet": false, "largest_spin_moment_within_a_sphere_μB": 1.3}, "structure": {"cell": {"a": 19.231, "b": 5.983, "c": 5.167, "beta": 90.61}, "sites": [["Mg", "8f", 0.2284, 0.1413, 0.253], ["Ti", "4e", 0, 0.1453, 0.25], ["Ta", "8f", 0.1182, 0.3348, 0.7513], ["O", "8f", 0.061, 0.129, 0.9006], ["O", "8f", 0.0737, 0.3925, 0.4155], ["O", "8f", 0.1878, 0.396, 0.0425], ["O", "8f", 0.192, 0.1458, 0.615]], "relaxed_in": "r²SCAN+U (U = 1.4 eV on Ti)", "starting_structure": "a calculated one from the Alexandria database"}, "ground_state": {"method": "r²SCAN+U", "program": "dft", "energy_above_hull_meV_per_atom": 56, "magnetic_order": "antiferromagnetic"}, "notes_on_the_results": {"notes": ["In the calculated order, spins are opposed in all of the Ti–Ti pairs at 3.11 Å. The real crystal's pattern can be another.", "It isn't an altermagnet, since an inversion takes one spin's atoms to the other's, which makes the two spins' bands the same at every k-point. None of the orders that were searched is one."]}}